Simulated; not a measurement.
{"material": "amorphous Y₀.₅Zr₀.₅O₁.₂₇N₀.₃₂ on 4H-SiC", "family": "amorphous insulators on GaN and silicon carbide", "design": {"channel": "4H-SiC", "host": "Y", "guest": "Zr", "share": 0.5, "nitrogen": 0.2}, "what": "one periodic stack of amorphous Y₀.₅Zr₀.₅O₁.₂₇N₀.₃₂ and 4H-SiC(0001), with two interfaces", "formula": "Y18Zr18C120H24N14O54Si120", "method": "Quenched from the melt with the learned potential PET-MAD, and partly relaxed in r²SCAN with the channel's inner planes held. The barriers use this stack's line-up, HSE06 edges for the channel, and dielectric-dependent PBE0 edges for the vibrating glass. The channel is two mirrored halves, whose backs are capped with hydrogen and face each other across a gap.", "check_against_measurements": {"summary": "Barriers for holes were compared with 18 photoemission values from three groups, mostly of simple oxides on GaN. A change of insulator within one group's values was 0.63 eV off, against 1.03 eV for predicting no change, but among the metal oxides alone it was hardly better than predicting no change. Barriers for electrons failed the same check (1.6 eV off, no better than no change), and oxynitrides, the interface's own dipole and the other properties are unchecked.", "properties": {"barrier for holes": {"bar": "missed, with an error in a change of 0.63 eV, where 0.5 was allowed and predicting no change gives 1.03", "least_change_taken_as_resolved": "0.65 eV"}}, "failed": {"barrier for electrons": "an error in a change of 1.63 eV, against a bar of 0.50 and 1.60 for predicting no change"}}, "known_limit": "Against 12 measured cases on GaN and SiC, ten of this method's conduction edges were within about 0.8 eV, as often high as low. MgO's was about 3 eV too low, and that of an oxide of Al and Ti 1.5 eV too high. So a change in the barrier for electrons between insulators was no better than predicting none.", "caveats": ["By our own rule, a cell is partly crystallised if its cations' strongest Bragg peak is over half a perfect crystal's. Glassy ones have 0.15 to 0.4 of it, and some lie between.", "The hybrid's gaps of these glasses can miss those of real films by about 2 eV either way. Silica's is 9.9 eV against a measured 8.9 (Afanas'ev and Stesmans, 2000), and MgO's barriers on GaN are 2.3 eV for holes and 0.1 for electrons, against a measured 1.2 and 2.8 (Supardan and colleagues, 2019)."], "quench_ps": 13.8, "partly_crystallised": false, "strongest_bragg_peak_of_the_cations": 0.413, "barriers_ev": {"electrons": 0.042, "holes": 1.323}, "r2scan_gap_at_one_k_point_ev": 1.272, "largest_force_left_ev_angstrom": 0.071, "structure_from_learned_potential": {"lattice_angstrom": [[9.228, 5.328, 0.0], [-9.228, 5.328, 0.0], [0.0, 0.0, 44.67]], "sites_fractional": [["Si", 0.0024, 0.509, 0.6149], ["Si", 0.1754, 0.8414, 0.6122], ["Si", 0.0059, 0.0033, 0.6128], ["Si", 0.1661, 0.3391, 0.6147], ["Si", 0.3344, 0.6684, 0.6126], ["Si", 0.3341, 0.1718, 0.6113], ["Si", 0.5004, 0.5029, 0.6163], ["Si", 0.6689, 0.8358, 0.6159], ["Si", 0.5011, 0.0007, 0.6117], ["Si", 0.6675, 0.3328, 0.6164], ["Si", 0.8317, 0.6679, 0.6136], ["Si", 0.8346, 0.1691, 0.6145], ["C", 0.1691, 0.6709, 0.5992], ["C", 0.3376, 0.0062, 0.598], ["C", 0.1673, 0.1722, 0.599], ["C", 0.3349, 0.502, 0.5999], ["C", 0.5027, 0.8343, 0.5995], ["C", 0.504, 0.3382, 0.6005], ["C", 0.666, 0.6691, 0.6006], ["C", 0.8357, 0.0022, 0.6005], ["C", 0.6686, 0.1685, 0.6001], ["C", 0.8328, 0.501, 0.6007], ["C", 0.0027, 0.8344, 0.5997], ["C", 0.9991, 0.3385, 0.6007], ["Si", 0.1666, 0.6668, 0.557], ["Si", 0.3341, 0.001, 0.5563], ["Si", 0.1665, 0.168, 0.5569], ["Si", 0.3338, 0.5001, 0.5575], ["Si", 0.5009, 0.8331, 0.5572], ["Si", 0.5014, 0.3349, 0.5577], ["Si", 0.6659, 0.667, 0.5578], ["Si", 0.8333, 0.0001, 0.5577], ["Si", 0.6673, 0.1675, 0.5574], ["Si", 0.8328, 0.4996, 0.5578], ["Si", 0.0001, 0.8332, 0.5572], ["Si", 0.9997, 0.3343, 0.5578], ["C", 0.1667, 0.5, 0.5431], ["C", 0.3333, 0.8333, 0.5431], ["C", 0.1667, 1.0, 0.5431], ["C", 0.3333, 0.3333, 0.5431], ["C", 0.5, 0.6667, 0.5431], ["C", 0.5, 0.1667, 0.5431], ["C", 0.6667, 0.5, 0.5431], ["C", 0.8333, 0.8333, 0.5431], ["C", 0.6667, 1.0, 0.5431], ["C", 0.8333, 0.3333, 0.5431], ["C", 0.0, 0.6667, 0.5431], ["C", 0.0, 0.1667, 0.5431], ["Si", 0.1667, 0.5, 0.5008], ["Si", 0.3333, 0.8333, 0.5008], ["Si", 0.1667, 1.0, 0.5008], ["Si", 0.3333, 0.3333, 0.5008], ["Si", 0.5, 0.6667, 0.5008], ["Si", 0.5, 0.1667, 0.5008], ["Si", 0.6667, 0.5, 0.5008], ["Si", 0.8333, 0.8333, 0.5008], ["Si", 0.6667, 1.0, 0.5008], ["Si", 0.8333, 0.3333, 0.5008], ["Si", 0.0, 0.6667, 0.5008], ["Si", 0.0, 0.1667, 0.5008], ["C", 0.1667, 0.6667, 0.4866], ["C", 0.3333, 0.0, 0.4866], ["C", 0.1667, 0.1667, 0.4866], ["C", 0.3333, 0.5, 0.4866], ["C", 0.5, 0.8333, 0.4866], ["C", 0.5, 0.3333, 0.4866], ["C", 0.6667, 0.6667, 0.4866], ["C", 0.8333, 0.0, 0.4866], ["C", 0.6667, 0.1667, 0.4866], ["C", 0.8333, 0.5, 0.4866], ["C", 0.0, 0.8333, 0.4866], ["C", 0.0, 0.3333, 0.4866], ["Si", 0.1667, 0.6667, 0.4444], ["Si", 0.3333, 0.0, 0.4444], ["Si", 0.1667, 0.1667, 0.4444], ["Si", 0.3333, 0.5, 0.4444], ["Si", 0.5, 0.8333, 0.4444], ["Si", 0.5, 0.3333, 0.4444], ["Si", 0.6667, 0.6667, 0.4444], ["Si", 0.8333, 0.0, 0.4444], ["Si", 0.6667, 0.1667, 0.4444], ["Si", 0.8333, 0.5, 0.4444], ["Si", 0.0, 0.8333, 0.4444], ["Si", 0.0, 0.3333, 0.4444], ["C", 1.0, 0.5, 0.4304], ["C", 0.1667, 0.8333, 0.4304], ["C", 0.0, 0.0, 0.4304], ["C", 0.1667, 0.3333, 0.4304], ["C", 0.3333, 0.6667, 0.4304], ["C", 0.3333, 0.1667, 0.4304], ["C", 0.5, 0.5, 0.4304], ["C", 0.6667, 0.8333, 0.4304], ["C", 0.5, 1.0, 0.4304], ["C", 0.6667, 0.3333, 0.4304], ["C", 0.8333, 0.6667, 0.4304], ["C", 0.8333, 0.1667, 0.4304], ["Si", 1.0, 0.5, 0.388], ["Si", 0.1667, 0.8333, 0.388], ["Si", 0.0, 0.0, 0.388], ["Si", 0.1667, 0.3333, 0.388], ["Si", 0.3333, 0.6667, 0.388], ["Si", 0.3333, 0.1667, 0.388], ["Si", 0.5, 0.5, 0.388], ["Si", 0.6667, 0.8333, 0.388], ["Si", 0.5, 1.0, 0.388], ["Si", 0.6667, 0.3333, 0.388], ["Si", 0.8333, 0.6667, 0.388], ["Si", 0.8333, 0.1667, 0.388], ["C", 0.1667, 0.6667, 0.3739], ["C", 0.3333, 0.0, 0.3739], ["C", 0.1667, 0.1667, 0.3739], ["C", 0.3333, 0.5, 0.3739], ["C", 0.5, 0.8333, 0.3739], ["C", 0.5, 0.3333, 0.3739], ["C", 0.6667, 0.6667, 0.3739], ["C", 0.8333, 0.0, 0.3739], ["C", 0.6667, 0.1667, 0.3739], ["C", 0.8333, 0.5, 0.3739], ["C", 0.0, 0.8333, 0.3739], ["C", 0.0, 0.3333, 0.3739], ["H", 0.1667, 0.6667, 0.3499], ["H", 0.3333, 0.0, 0.3499], ["H", 0.1667, 0.1667, 0.3499], ["H", 0.3333, 0.5, 0.3499], ["H", 0.5, 0.8333, 0.3499], ["H", 0.5, 0.3333, 0.3499], ["H", 0.6667, 0.6667, 0.3499], ["H", 0.8333, 0.0, 0.3499], ["H", 0.6667, 0.1667, 0.3499], ["H", 0.8333, 0.5, 0.3499], ["H", 0.0, 0.8333, 0.3499], ["H", 0.0, 0.3333, 0.3499], ["Si", 0.9974, 0.4976, 0.9988], ["Si", 0.1775, 0.8348, 0.9996], ["Si", 0.9999, 0.0051, 0.0008], ["Si", 0.1636, 0.3361, 0.0007], ["Si", 0.3335, 0.6656, 0.0037], ["Si", 0.332, 0.1685, 0.9997], ["Si", 0.5073, 0.5038, 0.996], ["Si", 0.667, 0.8358, 0.9994], ["Si", 0.5023, 0.0084, 0.0007], ["Si", 0.6648, 0.3334, 0.9977], ["Si", 0.8432, 0.6769, 0.9954], ["Si", 0.8358, 0.1687, 0.0001], ["C", 0.1649, 0.6639, 0.0141], ["C", 0.3358, 0.004, 0.0147], ["C", 0.1673, 0.1703, 0.0141], ["C", 0.3375, 0.5003, 0.0136], ["C", 0.4994, 0.8373, 0.014], ["C", 0.5004, 0.3344, 0.013], ["C", 0.6714, 0.6706, 0.0125], ["C", 0.8332, 0.002, 0.0147], ["C", 0.6701, 0.1708, 0.0137], ["C", 0.8324, 0.5024, 0.0119], ["C", 0.0086, 0.8395, 0.0128], ["C", 0.9983, 0.3345, 0.015], ["Si", 0.1657, 0.6658, 0.0566], ["Si", 0.3336, 0.001, 0.0565], ["Si", 0.1669, 0.1671, 0.0563], ["Si", 0.3347, 0.5, 0.0562], ["Si", 0.4998, 0.8337, 0.0566], ["Si", 0.5007, 0.3341, 0.0554], ["Si", 0.668, 0.6669, 0.0549], ["Si", 0.8333, 0.0001, 0.0565], ["Si", 0.6675, 0.1681, 0.0561], ["Si", 0.8324, 0.5004, 0.0549], ["Si", 0.0011, 0.834, 0.0555], ["Si", 0.9991, 0.3333, 0.0566], ["C", 0.1667, 0.5, 0.0703], ["C", 0.3333, 0.8333, 0.0703], ["C", 0.1667, 1.0, 0.0703], ["C", 0.3333, 0.3333, 0.0703], ["C", 0.5, 0.6667, 0.0703], ["C", 0.5, 0.1667, 0.0703], ["C", 0.6667, 0.5, 0.0703], ["C", 0.8333, 0.8333, 0.0703], ["C", 0.6667, 1.0, 0.0703], ["C", 0.8333, 0.3333, 0.0703], ["C", 0.0, 0.6667, 0.0703], ["C", 0.0, 0.1667, 0.0703], ["Si", 0.1667, 0.5, 0.1127], ["Si", 0.3333, 0.8333, 0.1127], ["Si", 0.1667, 1.0, 0.1127], ["Si", 0.3333, 0.3333, 0.1127], ["Si", 0.5, 0.6667, 0.1127], ["Si", 0.5, 0.1667, 0.1127], ["Si", 0.6667, 0.5, 0.1127], ["Si", 0.8333, 0.8333, 0.1127], ["Si", 0.6667, 1.0, 0.1127], ["Si", 0.8333, 0.3333, 0.1127], ["Si", 0.0, 0.6667, 0.1127], ["Si", 0.0, 0.1667, 0.1127], ["C", 0.1667, 0.6667, 0.1269], ["C", 0.3333, 0.0, 0.1269], ["C", 0.1667, 0.1667, 0.1269], ["C", 0.3333, 0.5, 0.1269], ["C", 0.5, 0.8333, 0.1269], ["C", 0.5, 0.3333, 0.1269], ["C", 0.6667, 0.6667, 0.1269], ["C", 0.8333, 0.0, 0.1269], ["C", 0.6667, 0.1667, 0.1269], ["C", 0.8333, 0.5, 0.1269], ["C", 0.0, 0.8333, 0.1269], ["C", 0.0, 0.3333, 0.1269], ["Si", 0.1667, 0.6667, 0.1691], ["Si", 0.3333, 0.0, 0.1691], ["Si", 0.1667, 0.1667, 0.1691], ["Si", 0.3333, 0.5, 0.1691], ["Si", 0.5, 0.8333, 0.1691], ["Si", 0.5, 0.3333, 0.1691], ["Si", 0.6667, 0.6667, 0.1691], ["Si", 0.8333, 0.0, 0.1691], ["Si", 0.6667, 0.1667, 0.1691], ["Si", 0.8333, 0.5, 0.1691], ["Si", 0.0, 0.8333, 0.1691], ["Si", 0.0, 0.3333, 0.1691], ["C", 1.0, 0.5, 0.1831], ["C", 0.1667, 0.8333, 0.1831], ["C", 0.0, 0.0, 0.1831], ["C", 0.1667, 0.3333, 0.1831], ["C", 0.3333, 0.6667, 0.1831], ["C", 0.3333, 0.1667, 0.1831], ["C", 0.5, 0.5, 0.1831], ["C", 0.6667, 0.8333, 0.1831], ["C", 0.5, 1.0, 0.1831], ["C", 0.6667, 0.3333, 0.1831], ["C", 0.8333, 0.6667, 0.1831], ["C", 0.8333, 0.1667, 0.1831], ["Si", 1.0, 0.5, 0.2255], ["Si", 0.1667, 0.8333, 0.2255], ["Si", 0.0, 0.0, 0.2255], ["Si", 0.1667, 0.3333, 0.2255], ["Si", 0.3333, 0.6667, 0.2255], ["Si", 0.3333, 0.1667, 0.2255], ["Si", 0.5, 0.5, 0.2255], ["Si", 0.6667, 0.8333, 0.2255], ["Si", 0.5, 1.0, 0.2255], ["Si", 0.6667, 0.3333, 0.2255], ["Si", 0.8333, 0.6667, 0.2255], ["Si", 0.8333, 0.1667, 0.2255], ["C", 0.1667, 0.6667, 0.2396], ["C", 0.3333, 0.0, 0.2396], ["C", 0.1667, 0.1667, 0.2396], ["C", 0.3333, 0.5, 0.2396], ["C", 0.5, 0.8333, 0.2396], ["C", 0.5, 0.3333, 0.2396], ["C", 0.6667, 0.6667, 0.2396], ["C", 0.8333, 0.0, 0.2396], ["C", 0.6667, 0.1667, 0.2396], ["C", 0.8333, 0.5, 0.2396], ["C", 0.0, 0.8333, 0.2396], ["C", 0.0, 0.3333, 0.2396], ["H", 0.1667, 0.6667, 0.2635], ["H", 0.3333, 0.0, 0.2635], ["H", 0.1667, 0.1667, 0.2635], ["H", 0.3333, 0.5, 0.2635], ["H", 0.5, 0.8333, 0.2635], ["H", 0.5, 0.3333, 0.2635], ["H", 0.6667, 0.6667, 0.2635], ["H", 0.8333, 0.0, 0.2635], ["H", 0.6667, 0.1667, 0.2635], ["H", 0.8333, 0.5, 0.2635], ["H", 0.0, 0.8333, 0.2635], ["H", 0.0, 0.3333, 0.2635], ["Y", 0.6195, 0.2079, 0.8027], ["O", 0.8286, 0.6685, 0.6503], ["O", 0.2589, 0.054, 0.9052], ["O", 0.1992, 0.8632, 0.6487], ["O", 0.4742, 0.312, 0.7862], ["Y", 0.7553, 0.2471, 0.6892], ["O", 0.6757, 0.6132, 0.8856], ["O", 0.996, 0.4836, 0.9626], ["O", 0.5503, 0.5056, 0.7356], ["O", 0.4438, 0.7891, 0.8547], ["Zr", 0.851, 0.8307, 0.8656], ["O", 0.8642, 0.6113, 0.7153], ["O", 0.3883, 0.5553, 0.784], ["O", 0.7119, 0.8006, 0.7759], ["Zr", 0.3263, 0.3369, 0.6762], ["O", 0.9909, 0.0146, 0.9638], ["N", 0.298, 0.6938, 0.7088], ["O", 0.3486, 0.2022, 0.8446], ["O", 0.5492, 0.3053, 0.9008], ["N", 0.7029, 0.3086, 0.7456], ["O", 0.8435, 0.6108, 0.7789], ["O", 0.3729, 0.0714, 0.7607], ["Y", 0.4528, 0.8179, 0.9398], ["O", 0.1489, 0.3394, 0.965], ["O", 0.5593, 0.0868, 0.8448], ["O", 0.8424, 0.1693, 0.9628], ["Zr", 0.1624, 0.5124, 0.6807], ["Y", 0.1492, 0.2038, 0.8716], ["Zr", 0.4103, 0.6168, 0.7391], ["Zr", 0.0584, 0.7519, 0.805], ["O", 0.0261, 0.9268, 0.7863], ["Y", 0.704, 0.5179, 0.9317], ["O", 0.5009, 0.0217, 0.964], ["Zr", 0.8633, 0.0002, 0.6762], ["N", 0.5137, 0.0085, 0.7063], ["O", 0.0865, 0.3041, 0.9073], ["Y", 0.3393, 0.9983, 0.8634], ["N", 0.6702, 0.8414, 0.6555], ["Y", 0.9156, 0.0586, 0.8094], ["N", 0.2453, 0.4091, 0.714], ["Y", 0.0727, 0.8952, 0.9388], ["O", 0.4897, 0.9888, 0.6486], ["O", 0.3301, 0.6714, 0.6497], ["Y", 0.312, 0.4161, 0.932], ["O", 0.3206, 0.1539, 0.9626], ["Y", 0.6147, 0.544, 0.793], ["N", 0.8701, 0.6974, 0.958], ["Y", 0.0168, 0.7554, 0.6793], ["Zr", 0.5044, 0.2858, 0.7415], ["O", 0.3253, 0.1695, 0.6483], ["N", 0.7399, 0.9158, 0.8443], ["O", 0.671, 0.3186, 0.6529], ["O", 0.0743, 0.5785, 0.8218], ["Y", 0.8957, 0.4974, 0.8556], ["Zr", 0.5325, 0.3927, 0.8608], ["Zr", 0.05, 0.2841, 0.7365], ["Zr", 0.3616, 0.0385, 0.6782], ["O", 0.649, 0.3165, 0.9604], ["O", 0.7907, 0.1306, 0.9052], ["Y", 0.2494, 0.1145, 0.7967], ["Zr", 0.3076, 0.8617, 0.7407], ["O", 0.8842, 0.8505, 0.7011], ["O", 0.8813, 0.4491, 0.9029], ["N", 0.1681, 0.352, 0.653], ["O", 0.1128, 0.2209, 0.7756], ["O", 0.2003, 0.9194, 0.7064], ["O", 0.6293, 0.8414, 0.9033], ["O", 0.9756, 0.4162, 0.7088], ["Zr", 0.4845, 0.8266, 0.6796], ["O", 0.0158, 0.0033, 0.6497], ["N", 0.4956, 0.4977, 0.6553], ["O", 0.3659, 0.4212, 0.8813], ["N", 0.5108, 0.4984, 0.9584], ["O", 0.5877, 0.7683, 0.7136], ["O", 0.2072, 0.8339, 0.9636], ["Zr", 0.9, 0.4975, 0.7469], ["N", 0.8699, 0.1137, 0.7157], ["Zr", 0.8139, 0.9862, 0.9355], ["O", 0.3522, 0.6232, 0.913], ["Y", 0.8884, 0.8015, 0.7495], ["O", 0.9321, 0.9299, 0.9048], ["N", 0.6568, 0.8539, 0.9621], ["Zr", 0.4881, 0.6529, 0.8784], ["O", 0.4049, 0.2225, 0.7019], ["O", 0.1062, 0.7295, 0.7604], ["O", 0.0553, 0.27, 0.8351], ["Y", 0.6729, 0.6362, 0.6875], ["Y", 0.163, 0.4428, 0.8035], ["O", 0.2446, 0.9188, 0.8186], ["Zr", 0.4583, 0.1431, 0.9319], ["N", 0.6871, 0.4021, 0.8319], ["Y", 0.6615, 0.9801, 0.7447], ["O", 0.0172, 0.5354, 0.6519], ["O", 0.4698, 0.9865, 0.904], ["O", 0.0225, 0.415, 0.7663], ["N", 0.4417, 0.8135, 0.7638], ["O", 0.9316, 0.7122, 0.8443], ["Y", 0.5393, 0.7962, 0.8087], ["O", 0.0314, 0.0034, 0.8456], ["Zr", 0.944, 0.3372, 0.9293], ["Zr", 0.6448, 0.0006, 0.8738], ["O", 0.7242, 0.0762, 0.7904], ["O", 0.8337, 0.1623, 0.6519], ["O", 0.5358, 0.5844, 0.8353]]}, "structure_after_r2scan": {"lattice_angstrom": [[9.228, 5.328, 0.0], [-9.228, 5.328, 0.0], [0.0, 0.0, 44.67]], "sites_fractional": [["Si", 0.0007, 0.5043, 0.6148], ["Si", 0.1714, 0.8372, 0.6122], ["Si", 0.0043, 0.001, 0.6129], ["Si", 0.1655, 0.3351, 0.6144], ["Si", 0.332, 0.6649, 0.6125], ["Si", 0.3331, 0.1676, 0.6113], ["Si", 0.4983, 0.4989, 0.6159], ["Si", 0.6669, 0.832, 0.6157], ["Si", 0.4985, 0.9971, 0.6121], ["Si", 0.6666, 0.3305, 0.6159], ["Si", 0.8309, 0.6651, 0.6134], ["Si", 0.833, 0.1647, 0.6144], ["C", 0.1669, 0.6676, 0.5993], ["C", 0.3352, 0.0021, 0.5981], ["C", 0.1667, 0.1688, 0.599], ["C", 0.3334, 0.4995, 0.5997], ["C", 0.5007, 0.8314, 0.5997], ["C", 0.5024, 0.3346, 0.6004], ["C", 0.6648, 0.6658, 0.6005], ["C", 0.8342, 0.999, 0.6003], ["C", 0.6668, 0.1651, 0.6002], ["C", 0.8322, 0.4986, 0.6006], ["C", 0.0006, 0.8322, 0.5996], ["C", 0.998, 0.3348, 0.6008], ["Si", 0.1662, 0.6664, 0.5571], ["Si", 0.3337, 0.0004, 0.5564], ["Si", 0.1664, 0.1674, 0.557], ["Si", 0.3336, 0.4997, 0.5575], ["Si", 0.5006, 0.8327, 0.5572], ["Si", 0.5011, 0.3342, 0.5577], ["Si", 0.6657, 0.6663, 0.5578], ["Si", 0.833, 0.9995, 0.5576], ["Si", 0.6669, 0.1667, 0.5576], ["Si", 0.8329, 0.4992, 0.5578], ["Si", 0.9999, 0.8329, 0.5572], ["Si", 0.9995, 0.3337, 0.5578], ["C", 0.1667, 0.5, 0.5431], ["C", 0.3333, 0.8333, 0.5431], ["C", 0.1667, 1.0, 0.5431], ["C", 0.3333, 0.3333, 0.5431], ["C", 0.5, 0.6667, 0.5431], ["C", 0.5, 0.1667, 0.5431], ["C", 0.6667, 0.5, 0.5431], ["C", 0.8333, 0.8333, 0.5431], ["C", 0.6667, 1.0, 0.5431], ["C", 0.8333, 0.3333, 0.5431], ["C", 0.0, 0.6667, 0.5431], ["C", 0.0, 0.1667, 0.5431], ["Si", 0.1667, 0.5, 0.5008], ["Si", 0.3333, 0.8333, 0.5008], ["Si", 0.1667, 1.0, 0.5008], ["Si", 0.3333, 0.3333, 0.5008], ["Si", 0.5, 0.6667, 0.5008], ["Si", 0.5, 0.1667, 0.5008], ["Si", 0.6667, 0.5, 0.5008], ["Si", 0.8333, 0.8333, 0.5008], ["Si", 0.6667, 1.0, 0.5008], ["Si", 0.8333, 0.3333, 0.5008], ["Si", 0.0, 0.6667, 0.5008], ["Si", 0.0, 0.1667, 0.5008], ["C", 0.1667, 0.6667, 0.4866], ["C", 0.3333, 0.0, 0.4866], ["C", 0.1667, 0.1667, 0.4866], ["C", 0.3333, 0.5, 0.4866], ["C", 0.5, 0.8333, 0.4866], ["C", 0.5, 0.3333, 0.4866], ["C", 0.6667, 0.6667, 0.4866], ["C", 0.8333, 0.0, 0.4866], ["C", 0.6667, 0.1667, 0.4866], ["C", 0.8333, 0.5, 0.4866], ["C", 0.0, 0.8333, 0.4866], ["C", 0.0, 0.3333, 0.4866], ["Si", 0.1667, 0.6667, 0.4444], ["Si", 0.3333, 0.0, 0.4444], ["Si", 0.1667, 0.1667, 0.4444], ["Si", 0.3333, 0.5, 0.4444], ["Si", 0.5, 0.8333, 0.4444], ["Si", 0.5, 0.3333, 0.4444], ["Si", 0.6667, 0.6667, 0.4444], ["Si", 0.8333, 0.0, 0.4444], ["Si", 0.6667, 0.1667, 0.4444], ["Si", 0.8333, 0.5, 0.4444], ["Si", 0.0, 0.8333, 0.4444], ["Si", 0.0, 0.3333, 0.4444], ["C", 1.0, 0.5, 0.4304], ["C", 0.1667, 0.8333, 0.4304], ["C", 0.0, 0.0, 0.4304], ["C", 0.1667, 0.3333, 0.4304], ["C", 0.3333, 0.6667, 0.4304], ["C", 0.3333, 0.1667, 0.4304], ["C", 0.5, 0.5, 0.4304], ["C", 0.6667, 0.8333, 0.4304], ["C", 0.5, 1.0, 0.4304], ["C", 0.6667, 0.3333, 0.4304], ["C", 0.8333, 0.6667, 0.4304], ["C", 0.8333, 0.1667, 0.4304], ["Si", 1.0, 0.5, 0.388], ["Si", 0.1667, 0.8333, 0.388], ["Si", 0.0, 0.0, 0.388], ["Si", 0.1667, 0.3333, 0.388], ["Si", 0.3333, 0.6667, 0.388], ["Si", 0.3333, 0.1667, 0.388], ["Si", 0.5, 0.5, 0.388], ["Si", 0.6667, 0.8333, 0.388], ["Si", 0.5, 1.0, 0.388], ["Si", 0.6667, 0.3333, 0.388], ["Si", 0.8333, 0.6667, 0.388], ["Si", 0.8333, 0.1667, 0.388], ["C", 0.1667, 0.6667, 0.3739], ["C", 0.3333, 0.0, 0.3739], ["C", 0.1667, 0.1667, 0.3739], ["C", 0.3333, 0.5, 0.3739], ["C", 0.5, 0.8333, 0.3739], ["C", 0.5, 0.3333, 0.3739], ["C", 0.6667, 0.6667, 0.3739], ["C", 0.8333, 0.0, 0.3739], ["C", 0.6667, 0.1667, 0.3739], ["C", 0.8333, 0.5, 0.3739], ["C", 0.0, 0.8333, 0.3739], ["C", 0.0, 0.3333, 0.3739], ["H", 0.1667, 0.6667, 0.3499], ["H", 0.3333, 0.0, 0.3499], ["H", 0.1667, 0.1667, 0.3499], ["H", 0.3333, 0.5, 0.3499], ["H", 0.5, 0.8333, 0.3499], ["H", 0.5, 0.3333, 0.3499], ["H", 0.6667, 0.6667, 0.3499], ["H", 0.8333, 0.0, 0.3499], ["H", 0.6667, 0.1667, 0.3499], ["H", 0.8333, 0.5, 0.3499], ["H", 0.0, 0.8333, 0.3499], ["H", 0.0, 0.3333, 0.3499], ["Si", 0.9942, 0.4935, 0.9988], ["Si", 0.1756, 0.8333, 0.9994], ["Si", 0.9981, 0.0019, 0.0003], ["Si", 0.1608, 0.3344, 0.0005], ["Si", 0.3307, 0.6623, 0.009], ["Si", 0.3311, 0.1674, 0.9994], ["Si", 0.5066, 0.5012, 0.9963], ["Si", 0.6663, 0.8325, 0.9992], ["Si", 0.4997, 0.0048, 0.0002], ["Si", 0.662, 0.3285, 0.9978], ["Si", 0.8393, 0.6712, 0.9957], ["Si", 0.8336, 0.1649, 0.0002], ["C", 0.1625, 0.6617, 0.0141], ["C", 0.3344, 0.0023, 0.0144], ["C", 0.1655, 0.1686, 0.0135], ["C", 0.3353, 0.4976, 0.0136], ["C", 0.4973, 0.8339, 0.0137], ["C", 0.499, 0.3322, 0.0132], ["C", 0.6696, 0.6679, 0.0127], ["C", 0.8319, 0.9991, 0.0145], ["C", 0.6677, 0.1664, 0.0135], ["C", 0.8303, 0.4987, 0.012], ["C", 0.0062, 0.8363, 0.0125], ["C", 0.9963, 0.3318, 0.0149], ["Si", 0.1646, 0.6654, 0.0571], ["Si", 0.3334, 0.0013, 0.0563], ["Si", 0.1663, 0.1667, 0.056], ["Si", 0.3342, 0.4988, 0.0569], ["Si", 0.5, 0.8338, 0.0572], ["Si", 0.5006, 0.3336, 0.0554], ["Si", 0.6681, 0.6664, 0.055], ["Si", 0.8335, 0.9996, 0.0563], ["Si", 0.667, 0.1675, 0.056], ["Si", 0.8317, 0.4992, 0.0549], ["Si", 0.001, 0.834, 0.0554], ["Si", 0.9983, 0.3324, 0.0565], ["C", 0.1667, 0.5, 0.0703], ["C", 0.3333, 0.8333, 0.0703], ["C", 0.1667, 1.0, 0.0703], ["C", 0.3333, 0.3333, 0.0703], ["C", 0.5, 0.6667, 0.0703], ["C", 0.5, 0.1667, 0.0703], ["C", 0.6667, 0.5, 0.0703], ["C", 0.8333, 0.8333, 0.0703], ["C", 0.6667, 1.0, 0.0703], ["C", 0.8333, 0.3333, 0.0703], ["C", 0.0, 0.6667, 0.0703], ["C", 0.0, 0.1667, 0.0703], ["Si", 0.1667, 0.5, 0.1127], ["Si", 0.3333, 0.8333, 0.1127], ["Si", 0.1667, 1.0, 0.1127], ["Si", 0.3333, 0.3333, 0.1127], ["Si", 0.5, 0.6667, 0.1127], ["Si", 0.5, 0.1667, 0.1127], ["Si", 0.6667, 0.5, 0.1127], ["Si", 0.8333, 0.8333, 0.1127], ["Si", 0.6667, 1.0, 0.1127], ["Si", 0.8333, 0.3333, 0.1127], ["Si", 0.0, 0.6667, 0.1127], ["Si", 0.0, 0.1667, 0.1127], ["C", 0.1667, 0.6667, 0.1269], ["C", 0.3333, 0.0, 0.1269], ["C", 0.1667, 0.1667, 0.1269], ["C", 0.3333, 0.5, 0.1269], ["C", 0.5, 0.8333, 0.1269], ["C", 0.5, 0.3333, 0.1269], ["C", 0.6667, 0.6667, 0.1269], ["C", 0.8333, 0.0, 0.1269], ["C", 0.6667, 0.1667, 0.1269], ["C", 0.8333, 0.5, 0.1269], ["C", 0.0, 0.8333, 0.1269], ["C", 0.0, 0.3333, 0.1269], ["Si", 0.1667, 0.6667, 0.1691], ["Si", 0.3333, 0.0, 0.1691], ["Si", 0.1667, 0.1667, 0.1691], ["Si", 0.3333, 0.5, 0.1691], ["Si", 0.5, 0.8333, 0.1691], ["Si", 0.5, 0.3333, 0.1691], ["Si", 0.6667, 0.6667, 0.1691], ["Si", 0.8333, 0.0, 0.1691], ["Si", 0.6667, 0.1667, 0.1691], ["Si", 0.8333, 0.5, 0.1691], ["Si", 0.0, 0.8333, 0.1691], ["Si", 0.0, 0.3333, 0.1691], ["C", 1.0, 0.5, 0.1831], ["C", 0.1667, 0.8333, 0.1831], ["C", 0.0, 0.0, 0.1831], ["C", 0.1667, 0.3333, 0.1831], ["C", 0.3333, 0.6667, 0.1831], ["C", 0.3333, 0.1667, 0.1831], ["C", 0.5, 0.5, 0.1831], ["C", 0.6667, 0.8333, 0.1831], ["C", 0.5, 1.0, 0.1831], ["C", 0.6667, 0.3333, 0.1831], ["C", 0.8333, 0.6667, 0.1831], ["C", 0.8333, 0.1667, 0.1831], ["Si", 1.0, 0.5, 0.2255], ["Si", 0.1667, 0.8333, 0.2255], ["Si", 0.0, 0.0, 0.2255], ["Si", 0.1667, 0.3333, 0.2255], ["Si", 0.3333, 0.6667, 0.2255], ["Si", 0.3333, 0.1667, 0.2255], ["Si", 0.5, 0.5, 0.2255], ["Si", 0.6667, 0.8333, 0.2255], ["Si", 0.5, 1.0, 0.2255], ["Si", 0.6667, 0.3333, 0.2255], ["Si", 0.8333, 0.6667, 0.2255], ["Si", 0.8333, 0.1667, 0.2255], ["C", 0.1667, 0.6667, 0.2396], ["C", 0.3333, 0.0, 0.2396], ["C", 0.1667, 0.1667, 0.2396], ["C", 0.3333, 0.5, 0.2396], ["C", 0.5, 0.8333, 0.2396], ["C", 0.5, 0.3333, 0.2396], ["C", 0.6667, 0.6667, 0.2396], ["C", 0.8333, 0.0, 0.2396], ["C", 0.6667, 0.1667, 0.2396], ["C", 0.8333, 0.5, 0.2396], ["C", 0.0, 0.8333, 0.2396], ["C", 0.0, 0.3333, 0.2396], ["H", 0.1667, 0.6667, 0.2635], ["H", 0.3333, 0.0, 0.2635], ["H", 0.1667, 0.1667, 0.2635], ["H", 0.3333, 0.5, 0.2635], ["H", 0.5, 0.8333, 0.2635], ["H", 0.5, 0.3333, 0.2635], ["H", 0.6667, 0.6667, 0.2635], ["H", 0.8333, 0.0, 0.2635], ["H", 0.6667, 0.1667, 0.2635], ["H", 0.8333, 0.5, 0.2635], ["H", 0.0, 0.8333, 0.2635], ["H", 0.0, 0.3333, 0.2635], ["Y", 0.6012, 0.1818, 0.8032], ["O", 0.8288, 0.6644, 0.6501], ["O", 0.2488, 0.0386, 0.9051], ["O", 0.1885, 0.8538, 0.6489], ["O", 0.4643, 0.2925, 0.7856], ["Y", 0.7576, 0.2449, 0.6873], ["O", 0.6642, 0.5944, 0.8861], ["O", 0.9939, 0.4811, 0.9626], ["O", 0.545, 0.4897, 0.7354], ["O", 0.4286, 0.7577, 0.8548], ["Zr", 0.8404, 0.807, 0.8655], ["O", 0.8501, 0.5863, 0.7152], ["O", 0.3796, 0.5404, 0.7841], ["O", 0.6951, 0.765, 0.7784], ["Zr", 0.3246, 0.3269, 0.676], ["O", 0.9876, 0.0065, 0.9632], ["N", 0.2939, 0.6794, 0.7089], ["O", 0.3396, 0.1781, 0.8439], ["O", 0.5369, 0.2906, 0.9023], ["N", 0.6941, 0.2795, 0.7445], ["O", 0.8308, 0.5852, 0.7789], ["O", 0.3685, 0.0514, 0.7615], ["Y", 0.4468, 0.7998, 0.9385], ["O", 0.1499, 0.3467, 0.9647], ["O", 0.5402, 0.0507, 0.8437], ["O", 0.841, 0.163, 0.9628], ["Zr", 0.1606, 0.5001, 0.6807], ["Y", 0.1366, 0.1759, 0.8721], ["Zr", 0.4093, 0.6061, 0.7393], ["Zr", 0.045, 0.7272, 0.8047], ["O", 0.0122, 0.9031, 0.7854], ["Y", 0.6952, 0.5051, 0.9325], ["O", 0.4946, 0.0077, 0.9634], ["Zr", 0.8585, 0.9859, 0.6766], ["N", 0.4975, 0.9911, 0.7063], ["O", 0.0731, 0.2654, 0.9094], ["Y", 0.3229, 0.9736, 0.8629], ["N", 0.6664, 0.8327, 0.6553], ["Y", 0.9053, 0.0352, 0.8096], ["N", 0.2409, 0.3962, 0.7139], ["Y", 0.0579, 0.8755, 0.9385], ["O", 0.4838, 0.9819, 0.649], ["O", 0.3252, 0.6636, 0.6497], ["Y", 0.3079, 0.3804, 0.9323], ["O", 0.3202, 0.1569, 0.9621], ["Y", 0.6018, 0.5247, 0.7937], ["N", 0.8606, 0.6864, 0.9581], ["Y", 0.0095, 0.7296, 0.6803], ["Zr", 0.498, 0.2684, 0.7415], ["O", 0.3264, 0.1631, 0.6483], ["N", 0.7289, 0.8923, 0.8449], ["O", 0.6711, 0.3187, 0.6526], ["O", 0.0626, 0.5545, 0.8213], ["Y", 0.8884, 0.4726, 0.8554], ["Zr", 0.5211, 0.3719, 0.8608], ["Zr", 0.0462, 0.2683, 0.7366], ["Zr", 0.3485, 0.023, 0.6785], ["O", 0.6439, 0.3074, 0.9608], ["O", 0.7771, 0.1127, 0.9048], ["Y", 0.2374, 0.0913, 0.796], ["Zr", 0.2976, 0.842, 0.7405], ["O", 0.8803, 0.8345, 0.701], ["O", 0.8879, 0.4365, 0.9029], ["N", 0.1681, 0.3426, 0.6528], ["O", 0.1047, 0.2001, 0.7757], ["O", 0.189, 0.8994, 0.7068], ["O", 0.6133, 0.8203, 0.904], ["O", 0.9742, 0.4047, 0.709], ["Zr", 0.4794, 0.8149, 0.6794], ["O", 0.0137, 0.0038, 0.6497], ["N", 0.4915, 0.4898, 0.6549], ["O", 0.3484, 0.3932, 0.8814], ["N", 0.5062, 0.4942, 0.9587], ["O", 0.584, 0.7578, 0.7132], ["O", 0.2032, 0.8283, 0.9634], ["Zr", 0.8911, 0.476, 0.7473], ["N", 0.8644, 0.1005, 0.7158], ["Zr", 0.8094, 0.9773, 0.935], ["O", 0.3418, 0.5949, 0.9148], ["Y", 0.8681, 0.7751, 0.7496], ["O", 0.9214, 0.9116, 0.9044], ["N", 0.6528, 0.8486, 0.9621], ["Zr", 0.4736, 0.6266, 0.879], ["O", 0.3878, 0.2033, 0.7031], ["O", 0.0943, 0.7037, 0.7602], ["O", 0.0449, 0.2445, 0.8353], ["Y", 0.6687, 0.6248, 0.6868], ["Y", 0.155, 0.4203, 0.804], ["O", 0.2308, 0.8945, 0.818], ["Zr", 0.4471, 0.1241, 0.9317], ["N", 0.6748, 0.3741, 0.8329], ["Y", 0.6509, 0.987, 0.7439], ["O", 0.0127, 0.524, 0.6522], ["O", 0.4536, 0.9626, 0.9036], ["O", 0.0121, 0.3921, 0.7669], ["N", 0.4387, 0.8013, 0.763], ["O", 0.9207, 0.6867, 0.8446], ["Y", 0.5308, 0.7854, 0.8081], ["O", 0.0218, 0.9769, 0.8452], ["Zr", 0.9494, 0.3293, 0.9306], ["Zr", 0.6313, 0.9765, 0.8741], ["O", 0.7103, 0.0515, 0.7912], ["O", 0.8307, 0.1533, 0.6518], ["O", 0.5176, 0.5489, 0.8366]]}, "definitions": "The barrier for holes is the channel's valence edge less the insulator's, and that for electrons is the insulator's conduction edge less the channel's. By our own rule, the glass's valence edge passes over one filled level for every 20 anions, which in oxides usually puts it 0.2 to 0.7 eV under the highest, and with nitrogen can put it further. Its conduction edge passes over up to as many empty levels that are spread over fewer than ten atoms.", "run_times": ["r²SCAN and HSE06 on the channel's crystal (8 atoms): 8 s on 16 vCPUs (Intel Xeon).", "melt, quench and vibrations of the glass with PET-MAD, 6 runs (99 atoms): 1,512 to 1,624 s each on 4 vCPUs (AMD EPYC).", "r²SCAN relaxation of the glass in the DFT code, 6 runs (99 atoms): 198 to 818 s each on 16 vCPUs (AMD EPYC, Intel Xeon).", "levels of the glass in the DFT code, once with HSE06 and twice with dielectric-dependent PBE0, 6 runs (99 atoms): 198 to 499 s each on 16 vCPUs (AMD EPYC, Intel Xeon).", "melt and quench of the insulator on the channel with PET-MAD, 10 runs (272 atoms): 671 to 1,394 s each on 16 vCPUs (AMD EPYC, Intel Xeon).", "r²SCAN relaxation of the stack in the DFT code, 10 runs (368 atoms): 184 to 492 s each on 16 vCPUs (AMD EPYC, Intel Xeon)."]}